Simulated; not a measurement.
{"formula": "CoGeTe3", "space_group": "R-3", "property": "phonon spectrum", "method": {"name": "harmonic phonons by finite displacements in r²SCAN+rVV10", "program": "The DFT code for the forces and phonopy 4.13 for the interpolation, with our own scripts for the force constants and sums", "known_error": "In our tests of r²SCAN on insulators without moments, the highest optical frequency at Γ, without any longitudinal shift, was typically 1.3% from the measured one (91 crystals) and the entropy at 298 K 1.2% (62), with nine in ten within about 6 and 4%, but one soft polar mode was 30% too low."}, "notes": ["The force constants are from frozen waves at 4 distinct wavevectors, on a superlattice that is at least 13 Å across.", "The LO–TO splitting is from Born charges and ε∞ found by perturbation theory with r²SCAN.", "The sums over the modes are given whether or not the crystal survives to each temperature, and leave out anharmonicity and thermal expansion.", "An instability between the calculated wavevectors could be missed, as could a weak one to a uniform strain.", "The Debye temperature is that of a Debye spectrum with the same mean frequency, and can lie far from the usual one, which rests on the sound waves.", "The dispersion's lines are in the reciprocal axes of the conventional cell, and run from Γ up to the wave that doubles the primitive cell. A point with * is interpolated, which is least sure for the lowest branches, and can make a real mode imaginary. At ζ = 0 the longitudinal modes have their shift for that direction.", "Wavevectors q are in the reciprocal axes of the conventional cell.", "The values leave out spin–orbit coupling.", "The remaining notes are on the crystal's structure and ground state.", "With spin–orbit coupling a gap in r²SCAN+rVV10 is usually too narrow, so it needn't be nearer the real one than the gap without."], "caution": "The crystal's structure or ground state is in some doubt; see the notes after the results.", "values": {"has_imaginary_modes": false, "highest_frequency_cm-1": 277, "optical_frequencies_at_gamma_cm-1": [52, 90, 90, 99, 104, 104, 108, 108, 111, 111, 125, 125, 131, 135, 139, 140, 225, 225, 227, 232, 232, 238, 239, 239, 245, 245, 276], "frequencies_at_zone_boundary_cm-1": {"q = (0, 0, 3/2)": [17, 17, 36, 49, 89, 89, 94, 102, 102, 109, 109, 111, 111, 127, 127, 128, 136, 138, 140, 225, 225, 227, 232, 232, 238, 238, 239, 245, 245, 276], "q = (0, 1/2, 1)": [42, 47, 70, 72, 75, 78, 90, 93, 95, 98, 107, 109, 118, 121, 129, 130, 132, 149, 151, 221, 221, 225, 228, 229, 237, 241, 241, 242, 243, 277], "q = (1/2, 0, 1/2)": [42, 48, 65, 72, 74, 78, 93, 94, 97, 99, 103, 110, 117, 122, 128, 130, 131, 151, 151, 220, 221, 225, 228, 229, 236, 241, 242, 242, 243, 276]}, "dispersion_cm-1": {"(ζ, 0, 0)": {"ζ = 0": [0, 0, 0, 52, 90, 90, 99, 104, 104, 108, 108, 111, 113, 125, 125, 131, 135, 139, 140, 225, 226, 227, 232, 232, 238, 239, 239, 245, 245, 276], "ζ = 3/4*": [28, 43, 51, 58, 79, 90, 95, 96, 103, 104, 107, 109, 115, 118, 122, 129, 137, 146, 147, 222, 224, 226, 230, 234, 235, 237, 241, 244, 245, 276], "ζ = 3/2": [42, 47, 70, 72, 75, 78, 90, 93, 95, 98, 107, 109, 118, 121, 129, 130, 132, 149, 151, 221, 221, 225, 228, 229, 237, 241, 241, 242, 243, 277]}, "(ζ, ζ, 0)": {"ζ = 0": [0, 0, 0, 52, 90, 90, 99, 104, 104, 108, 108, 111, 113, 125, 125, 131, 135, 139, 140, 225, 226, 227, 232, 232, 238, 239, 239, 245, 245, 276], "ζ = 1/3*": [45, 58, 60, 67, 68, 74, 93, 93, 100, 103, 105, 107, 114, 128, 132, 132, 134, 145, 151, 218, 218, 227, 228, 229, 235, 241, 242, 242, 242, 277], "ζ = 1/2": [42, 47, 70, 72, 75, 78, 90, 93, 95, 98, 107, 109, 118, 121, 129, 130, 132, 149, 151, 221, 221, 225, 228, 229, 237, 241, 241, 242, 243, 277]}, "(0, 0, ζ)": {"ζ = 0": [0, 0, 0, 52, 90, 90, 99, 104, 104, 108, 108, 111, 111, 125, 125, 131, 135, 139, 140, 225, 225, 227, 232, 232, 239, 239, 239, 245, 245, 276], "ζ = 3/4*": [12, 12, 25, 50, 89, 89, 96, 103, 103, 108, 108, 112, 112, 126, 126, 130, 136, 138, 140, 225, 225, 227, 232, 232, 238, 238, 239, 245, 245, 276], "ζ = 3/2": [17, 17, 36, 49, 89, 89, 94, 102, 102, 109, 109, 111, 111, 127, 127, 128, 136, 138, 140, 225, 225, 227, 232, 232, 238, 238, 239, 245, 245, 276]}}, "density_of_states": {"bin_width_cm-1": 20, "percent_of_modes": [1, 3, 6, 7, 13, 15, 12, 7, 0, 0, 2, 20, 11, 3]}, "mean_frequency_cm-1": 150, "mean_frequency_by_element_cm-1": {"Co": 213, "Ge": 186, "Te": 117}, "debye_temperature_of_the_mean_frequency_K": 288, "widest_gap_cm-1": 67, "branch_groups": [{"branches": 19, "range_cm-1": [0, 151], "kinetic_energy_percent": {"Te": 85, "Ge": 11}}, {"branches": 10, "range_cm-1": [218, 245], "kinetic_energy_percent": {"Co": 53, "Ge": 29, "Te": 18}}, {"branches": 1, "range_cm-1": [276, 277], "kinetic_energy_percent": {"Ge": 96}}], "zero_point_energy_meV_per_atom": 27.9, "vibrational_free_energy_meV_per_atom": {"50 K": 27, "100 K": 22, "200 K": 0, "298 K": -34, "600 K": -179, "1000 K": -432}, "vibrational_entropy_J_per_K_mol_atoms": {"50 K": 5.1, "100 K": 14.1, "200 K": 28.0, "298 K": 37.2, "600 K": 54.1, "1000 K": 66.8}, "isochoric_heat_capacity_J_per_K_mol_atoms": {"50 K": 8.9, "100 K": 17.0, "200 K": 22.3, "298 K": 23.7, "600 K": 24.6, "1000 K": 24.8}, "isochoric_specific_heat_at_298_K_J_per_g_K": 0.23, "mean_on_site_force_constant_N_per_m": {"Co": 167, "Ge": 179, "Te": 121}, "rms_displacement_along_one_axis_at_298_K_Å": {"Co": 0.099, "Ge": 0.124, "Te": 0.105}, "rms_displacement_along_one_axis_at_0_K_Å": {"Co": 0.041, "Ge": 0.045, "Te": 0.038}, "rms_displacement_by_axis_at_298_K_Å": {"Co": {"c": 0.131, "perpendicular to c": 0.078}, "Ge": {"c": 0.176, "perpendicular to c": 0.088}, "Te": {"c": 0.13, "perpendicular to c": 0.091}}}, "structure": {"cell": {"a": 6.674, "c": 19.97}, "sites": [["Co", "6c", 0, 0, 0.1656], ["Ge", "6c", 0, 0, 0.44], ["Te", "18f", 0.0031, 0.3887, 0.4221]], "relaxed_in": "r²SCAN+rVV10", "starting_structure": "a calculated one from the Alexandria database"}, "ground_state": {"method": "r²SCAN+rVV10", "program": "dft", "energy_above_hull_meV_per_atom": 39, "magnetic_order": "none"}, "notes_on_the_results": {"notes": ["The optical frequencies at Γ are without the shift of the longitudinal modes, which takes none above the highest.", "The zone's boundary is listed only where a wave doubles the cell. The softest mode there has 74% of its kinetic energy on Te, 14% on Ge and 12% on Co, and moves the atoms mostly perpendicular to c.", "The remaining notes are on the crystal's structure and ground state.", "In r²SCAN+rVV10, a gap as narrow as this crystal's is often half the real one, or less."]}, "run_times": {"this_property": ["r²SCAN+rVV10 single point, 48 runs: from 6 s (10 atoms, 6×6×6 k-mesh) to 77 s (20 atoms, 108 k-points) on 16 vCPUs, summing to 35 min.", "r²SCAN DFPT permittivity and Born charges with their ground state (10 atoms, 196 k-points, further k-points of its own for the field's response): 1.8 min on 16 vCPUs (Intel Xeon).", "phonopy, phonon spectrum and thermal properties from given force constants (10 atoms): 3 s on 4 vCPUs (AMD EPYC).", "phonopy, phonon density of states from given force constants (10 atoms): 2 s on 4 vCPUs (AMD EPYC).", "phonopy, phonon dispersion from given force constants (10 atoms): 1 s on 4 vCPUs (AMD EPYC).", "Together these used 10 vCPU-hours."]}}